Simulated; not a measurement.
{"fragment": "cyclo[C(CH2CH3)CH2CH2CHCHCH]", "formula": "C8H12", "face": "Mo(111)", "about": "Part of a network of reactions for the thermal atomic layer deposition of Mo on itself. The slab was cut from the crystal at rev-vdW-DF2's lattice (a = 3.149 Å), and is 9.7 Å thick, with its lowest 50% of atoms held. In rev-vdW-DF2 its surface energy is 8% above that of the lowest face that was tried, (110). In rev-vdW-DF2's tests of this slab with Cl, CO and an adatom, a finer k-mesh than the energies' moved an energy of adsorption by up to 0.03 eV (1.5%), a wider cell (where the site was the same) by 0.010 eV (0.6%), and more held layers by 0.06 eV (3.7%), where the percentages are of those energies' mean size.", "method": "Plane-wave PAW DFT. rev-vdW-DF2 made the structures and vibrations, from starts that learned potentials proposed, and r²SCAN+rVV10, optB88-vdW and RPBE are single points on those structures. optB88-vdW is close kin to rev-vdW-DF2, so their agreement shows little, and RPBE has no dispersion, so it binds large fragments too weakly. A star marks what is adsorbed. Each fragment is alone in its cell on a clean face, where a film that grows is crowded and rough. Energies are electronic, with no zero-point energy unless they say so. The slab is Mo84, with its lowest 42 atoms held, in a cell of 1.20 nm² by 27.5 Å, with a dipole correction. Its k-mesh is 2×2 shifted for structures and 3×3 shifted for energies, which are extrapolated from a Gaussian smearing of 0.2 eV. Each energy had a search for lower electronic states. rev-vdW-DF2's also tested for a magnet, and the other methods have spin only where it found one. Free molecules and solids were relaxed in rev-vdW-DF2 too, in cells and meshes of their own, and each method has one cutoff for them and the slab. Atoms count as bonded within 1.22 times the sum of their covalent radii plus 0.1 Å, and hollows of different stacking aren't told apart. Wavenumbers are with the slab held still, so by the reduced mass the stretch of a bond to one of its atoms is too low, by up to about half where that atom is much the lighter.", "search": "The learned potential PET-MAD relaxed 112 starts, which were made by docking it at random sites. It then tried 96 changes to the lowest. Another learned potential relaxed 144 more starts. DFT relaxed 5 of the proposed structures.", "known_errors": ["Against 9 binding energies of H, O and small molecules on Ru, Rh and Ir, derived from measurements, the mean absolute error was 0.33 eV (29% of the mean size) in rev-vdW-DF2, 0.49 (43%) in r²SCAN+rVV10, 0.33 (29%) in optB88-vdW and 0.29 (25%) in RPBE. In rev-vdW-DF2, all of them were too strong. RPBE's error is mostly that of NH₃ and two alkanes, which it binds too weakly or not at all. In rev-vdW-DF2, 7 differences between them of over 0.2 eV (0.61 on average) were 25% off, and 100% had the right sign. So rev-vdW-DF2 missed our pass mark (0.2 eV and 25%, with differences under 50% off and 85% right in sign). Trends between faces are barely tested. No measured case had a halogen, a precursor or a large ligand, or was on Mo or a compound.", "A random 75 early fragments were searched again, about three times as hard and from another seed. In rev-vdW-DF2 that found a state over 0.1 eV lower (3% of a mean formation energy) in 6 of them, by at most 0.8 eV. The larger ones among them had had about 50 to 65 starts on PET-MAD, where later ones have 112."], "first_starts_that_became_something_else_on_PET-MAD": {"cyclo[C(CH2CH3)CCHCHCH2CH2]* + H*": 4, "[CH3][CH2][C]12[CH][CH][CH]1[CH2][CH2]2*": 1, "cyclo[C(CH2CH3)CH2CH2CHCCH]* + H*": 1}, "adsorption_energy_eV": {"reaction": "cyclo[C(CH2CH3)CH2CH2CHCHCH](g) → cyclo[C(CH2CH3)CH2CH2CHCHCH]*", "rev-vdW-DF2": -2.56, "r²SCAN+rVV10": -2.91, "optB88-vdW": -2.48, "RPBE": -0.74, "range": "2.17 eV, 100% of their mean size (0.43 eV without RPBE)", "signs": "agree"}, "formation_energy_eV": {"reaction": "8 CH4(g) → cyclo[C(CH2CH3)CH2CH2CHCHCH]* + 10 H2(g)", "rev-vdW-DF2": 5.06, "r²SCAN+rVV10": 5.73, "optB88-vdW": 5.1, "RPBE": 7.95, "range": "2.89 eV, 48% of their mean size (0.67 eV without RPBE)", "signs": "agree"}, "desorption": {"about": "Whole, by detailed balance with an ideal gas, assuming that every collision sticks with no barrier, on 15 sites a nm². It may react sooner. The adsorbate's atoms vibrate harmonically on a rigid slab, with imaginary modes and those under 50 cm⁻¹ raised to that, which understates the entropy of what is loosely bound.", "°C": [200, 300, 400], "rev-vdW-DF2_zero_point_change_on_adsorbing_eV": -0.09, "free_energy_of_adsorption_at_10_Pa_eV": {"rev-vdW-DF2": [-1.21, -0.91, -0.61], "r²SCAN+rVV10": [-1.55, -1.25, -0.96], "optB88-vdW": [-1.12, -0.82, -0.53], "RPBE": [0.61, 0.91, 1.21]}, "log10_rate_constant_per_s": {"rev-vdW-DF2": [-9.0, -4.1, -0.8], "r²SCAN+rVV10": [-12.6, -7.2, -3.4], "optB88-vdW": [-8.0, -3.4, -0.1], "RPBE": [10.4, 11.9, 12.8], "range": [23.0, 19.1, 16.2], "range_without_RPBE": [4.6, 3.8, 3.3]}}, "in_rev-vdW-DF2": {"bonded": "C to 1 Mo (×3); H to 1 Mo (×2); C to 2 Mo (×2)", "bonds_to_the_slab_Å": {"C5–Mo(s)": [2.58], "H7–Mo(s)": [2.07], "C8–Mo(s)": [2.27], "C9–Mo(s)": [2.53], "C11–Mo(s)": [2.24, 2.48], "H12–Mo(s)": [2.15], "C13–Mo(s)": [2.27, 2.45]}, "own_bonds_Å": {"C1–C5": 1.53, "C5–H7": 1.16, "C5–C8": 1.51, "C8–C9": 1.41, "C9–C11": 1.45, "C11–C13": 1.48, "C13–C15": 1.53, "C8–C18": 1.52, "C15–C18": 1.53}, "bader_charge_e": -0.91, "bader_charges_e": {"C1": 0.03, "C5": -0.01, "C8": -0.18, "C9": -0.12, "C11": -0.29, "C13": -0.32, "C15": 0.03, "C18": 0.04}, "work_function_eV": {"clean": 4.27, "with_it": 3.62}, "d_band_centre_of_the_bonded_atoms_when_clean_eV": -0.12, "largest_move_of_a_slab_atom_Å": 0.19, "wavenumbers_cm-1": "59 84 109 122 160 170 178 221 240 299 336 368 440 484 519 544 660 715 745 804 818 866 873 928 964 982 1008 1014 1047 1064 1077 1135 1151 1174 1226 1242 1261 1276 1303 1309 1332 1357 1395 1418 1428 1442 1471 1495 2274 2591 2798 2819 2857 2885 2916 2936 2962 3000 3009 3051", "poses_and_their_eV_above_it_on_the_structures_mesh": [["C to 1 Mo (×3); H to 1 Mo (×2); C to 2 Mo (×2)", 0.0], ["C to 1 Mo (×3); H to 1 Mo (×2); C to 2 Mo (×2)", 0.02], ["C to 1 Mo (×3); C to 2 Mo (×2); H to 1 Mo (×2)", 0.05]], "structure_Å": "C1 0.00 0.00 3.38; H2 0.45 -0.84 2.82; H3 -0.32 -0.37 4.37; H4 0.79 0.75 3.53; C5 -1.18 0.61 2.62; H6 -1.55 1.52 3.13; H7 -0.71 1.07 1.66; C8 -2.35 -0.29 2.32; C9 -2.15 -1.62 1.94; H10 -1.14 -2.05 1.95; C11 -3.22 -2.54 1.59; H12 -3.08 -3.58 2.00; C13 -4.60 -1.99 1.67; H14 -5.33 -2.82 1.80; C15 -4.79 -0.89 2.71; H16 -5.80 -0.44 2.63; H17 -4.76 -1.37 3.71; C18 -3.75 0.22 2.65; H19 -3.70 0.75 3.62; H20 -4.06 0.98 1.90; Mo(s) -1.80 0.14 0.16; Mo(s) -3.54 -1.91 -0.54; Mo(s) -2.66 -4.42 0.06; Mo(s) -6.09 -1.42 0.06"}, "run_times": ["a search for a fragment's poses with the learned potential PET-MAD (104 atoms): 774 s on 16 vCPUs (Intel Xeon).", "relaxations with a learned potential, and not DFT (104 atoms): 33 s on one shared H100.", "rev-vdW-DF2 relaxation of a slab, 6 runs (84 to 104 atoms): 71 to 313 s each on 16 vCPUs (AMD EPYC, Intel Xeon).", "rev-vdW-DF2 single point on a slab, with a search for lower electronic states, 3 runs (84 to 104 atoms): 73 to 2,501 s each on 16 vCPUs (AMD EPYC, Intel Xeon).", "r²SCAN+rVV10 single point on a slab, with a search for lower electronic states, 2 runs (84 to 104 atoms): 220 to 304 s each on 16 vCPUs (AMD EPYC).", "optB88-vdW single point on a slab, with a search for lower electronic states, 2 runs (84 to 104 atoms): 70 to 92 s each on 16 vCPUs (AMD EPYC).", "RPBE single point on a slab, with a search for lower electronic states, 2 runs (84 to 104 atoms): 80 to 135 s each on 16 vCPUs (AMD EPYC).", "rev-vdW-DF2 force constants of an adsorbate by finite differences in the DFT code, 4 runs (104 atoms): 989 to 1,689 s each on 16 vCPUs (AMD EPYC, Intel Xeon)."]}